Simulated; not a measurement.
{"material": "VRh on 6H-SiC(0001)", "family": "contacts to silicon carbide", "design": {"semiconductor": "6H-SiC", "face": "(0001)", "contact": "VRh"}, "name": "VRh on 6H-SiC(0001)", "semiconductor": "6H-SiC", "semiconductor_face": "(0001)", "contact": "VRh", "contact_structure": "relaxed from COD 1523175", "contact_space_group": "P4/mmm", "spin": "none, so any magnetic order is left out", "terminating_element": null, "segregated_element": null, "method": "Periodic cells of alternating semiconductor and contact, each with two interfaces and its own orientation of the contact, which takes the strain. The learned potential PET-MAD chose each cell's endings and arrangement. Our DFT code then relaxed all but the semiconductor's middle in r²SCAN (PAW, 480 eV). A barrier joins r²SCAN's Fermi level to the bulk's HSE06 band edges through the electrostatic potential in that middle, with spin–orbit coupling in the valence edge. It is the named face's, and the interface energy is the mean of that face's and the opposite one's. The interface energy is against the bulk semiconductor and the strained contact, whose strain energy is the learned potential's, at the chemical potentials given, which are in the middle of any range that is left free, and against the pure element for any added atoms. That with no reservoir has each cell at the potentials that favour it least, of those that the two crystals allow. A relaxation has settled once its forces are under 0.12 eV/Å and the next step promises under 0.03 eV, or once they are under 0.35 eV/Å and two steps have gained under 0.03 eV.", "check_against_measurements": {"summary": "This method failed its comparison with measurements on such contacts. Against 8 published barriers of cleanly laid or reacted contacts on bare 6H-SiC, it was 0.39 eV off (root mean square), and 0.18 eV too high on average. Seven more, on oxygen-covered 3C-SiC, were 0.71 eV too low. Over all 15, the difference between two contacts was 0.51 eV off, which is worse than the 0.41 eV of predicting none, and had the right sign in only 12 of 23 pairs that differ by 0.2 eV or more. Most compounds, and interface energies, are unchecked. The calculated gaps are 0.11 to 0.14 eV under the measured ones in Hara's thesis (Kyoto University). So these values are this method's, and aren't known to be a real contact's.", "properties": {}}, "notes": ["on this polar face the barrier is rough, as the potential's slope in the semiconductor's middle is followed in a straight line to the face", "every interface is clean and at 0 K; the search lets the outer 3 to 4 Å of each crystal mix, which for a reactive metal can take up most or all of the contact, as that may be only 11 Å thick", "the search is short and can miss the lowest arrangement, and the barriers have no image lowering or band bending", "the k-mesh is shifted to leave out the zone's centre, so states at a band's very edge aren't sampled; a negative barrier means that the Fermi level lies in the band, and its size is rough", "VASP supplied the band edges' small steps from the k-mesh to the true extrema, and the spin–orbit shift", "the search could add or remove outer atoms, so the element that meets the contact needn't be the one that usually ends this face"], "electron_barrier_eV": 1.19, "hole_barrier_eV": 1.72, "hse06_band_gap_eV": 2.91, "interface_energy_J_per_m2": 0.92, "interface_energy_with_no_reservoir_J_per_m2": 1.67, "values_are": "means over the cells", "cells_without_a_result": 0, "barrier_standard_error_eV": 0.14, "barrier_standard_error_is": "from the 0.27 eV by which such a contact's cells usually scatter", "chemical_potentials_against_the_elements_eV": {"Si": -0.36, "C": -0.36, "V": -0.4, "Rh": -0.4}, "cells": [{"contact_face": "(101)", "contact_strains_percent": [1.8, -2.0], "area_angstrom2": 24.6, "formula": "C24Rh14Si28V12", "electron_barrier_eV": 1.34, "hole_barrier_eV": 1.57, "interface_energy_J_per_m2": 0.91, "rough_electron_barrier_at_the_opposite_face_eV": 0.77, "k_mesh": [6, 6, 1], "largest_force_eV_per_angstrom": 0.118, "relaxation_settled": true, "thickest_mixed_layer_angstrom": 0.3, "contact_atoms": 26, "contact_atoms_over_3.6_angstrom_from_the_semiconductors": 17, "structure_from_the_learned_potential": {"lattice_angstrom": [[0.0, 5.329, 0.0], [-4.615, -2.664, 0.0], [0.211, 0.113, 37.044]], "species": ["Rh", "Rh", "V", "V", "V", "Rh", "Rh", "Si", "Si", "Si", "C", "C", "C", "Si", "Si", "Si", "C", "C", "C", "Si", "Si", "Si", "C", "C", "C", "Si", "Si", "Si", "C", "C", "C", "Si", "Si", "Si", "C", "C", "C", "Si", "Si", "Si", "C", "C", "C", "Si", "Si", "Si", "C", "C", "C", "Si", "Si", "Si", "C", "C", "C", "Si", "Si", "Si", "V", "Si", "Rh", "Rh", "Rh", "V", "V", "Rh", "V", "V", "Rh", "Rh", "V", "V", "Rh", "Rh", "V", "V", "Rh", "Rh"], "cartesian_positions_angstrom": [[-4.613, -0.174, -13.618], [-2.496, 1.548, -13.61], [-2.192, 4.154, -13.43], [-4.695, 2.702, -13.4], [0.04, 3.639, -11.481], [-3.161, -1.838, -11.207], [-1.473, 0.8, -11.198], [-3.076, 1.693, -9.721], [-0.027, 1.92, -9.75], [-1.505, 4.349, -9.74], [-4.616, -0.88, -7.874], [-3.07, 1.772, -7.859], [-1.543, 4.433, -7.87], [-4.616, -2.661, -7.248], [-3.076, -0.005, -7.229], [-1.537, 2.663, -7.224], [-3.078, -0.002, -5.345], [-0.002, 0.0, -5.356], [-1.539, 2.663, -5.343], [-0.0, 1.774, -4.713], [-1.538, 4.44, -4.713], [-3.079, 1.776, -4.714], [0.0, 1.776, -2.831], [-1.538, 4.441, -2.831], [-3.077, 1.776, -2.831], [-1.538, 0.888, -2.204], [-3.077, -1.776, -2.204], [0.0, 3.553, -2.204], [-1.538, 0.888, -0.317], [-3.077, -1.776, -0.317], [0.0, 3.553, -0.317], [-3.077, 0.0, 0.314], [0.0, 0.0, 0.314], [-1.538, 2.664, 0.314], [-3.077, 0.0, 2.206], [0.0, 0.0, 2.206], [-1.538, 2.664, 2.206], [-1.538, 0.888, 2.831], [-3.077, -1.776, 2.831], [0.0, 3.553, 2.831], [-1.54, 0.891, 4.722], [-3.074, -1.773, 4.721], [-0.0, 3.55, 4.721], [0.001, 1.77, 5.348], [-1.532, 4.446, 5.347], [-3.083, 1.78, 5.346], [-4.614, -0.898, 7.241], [-3.09, 1.783, 7.237], [-1.529, 4.45, 7.24], [-1.54, 2.666, 7.841], [-3.076, 0.002, 7.848], [-4.618, 2.668, 7.908], [-1.551, 2.665, 9.703], [-3.079, 0.004, 9.719], [-0.018, 0.005, 9.889], [-3.045, 1.758, 10.377], [-1.592, 4.39, 10.436], [-0.011, 1.851, 10.416], [-4.421, 2.764, 12.446], [-2.229, 1.446, 12.736], [-0.061, 2.685, 12.675], [-2.21, -1.004, 12.702], [-1.503, 0.4, 14.969], [-3.826, 1.712, 14.651], [-1.478, 3.03, 14.703], [-3.774, -1.023, 14.983], [-4.914, -1.698, 17.145], [-2.608, -0.358, 17.132], [-4.943, 1.013, 16.866], [-2.638, 2.347, 16.881], [-4.161, 2.322, 19.176], [-1.847, 3.662, 19.167], [-4.16, -0.339, 19.192], [-1.866, 1.014, 19.183], [-3.446, 0.997, 21.288], [-1.1, 2.372, 21.249], [-3.335, 3.594, 21.445], [-1.082, 5.028, 21.437]]}, "structure_relaxed_in_r2scan": {"lattice_angstrom": [[0.0, 5.329, 0.0], [-4.615, -2.664, 0.0], [0.22, -0.03, 37.064]], "species": ["Rh", "Rh", "V", "V", "V", "Rh", "Rh", "Si", "Si", "Si", "C", "C", "C", "Si", "Si", "Si", "C", "C", "C", "Si", "Si", "Si", "C", "C", "C", "Si", "Si", "Si", "C", "C", "C", "Si", "Si", "Si", "C", "C", "C", "Si", "Si", "Si", "C", "C", "C", "Si", "Si", "Si", "C", "C", "C", "Si", "Si", "Si", "C", "C", "C", "Si", "Si", "Si", "V", "Si", "Rh", "Rh", "Rh", "V", "V", "Rh", "V", "V", "Rh", "Rh", "V", "V", "Rh", "Rh", "V", "V", "Rh", "Rh"], "cartesian_positions_angstrom": [[-4.9, 0.389, -13.792], [-2.624, 1.83, -13.606], [-2.544, 4.53, -13.362], [-4.858, 3.117, -13.42], [0.124, 3.662, -11.453], [-3.119, -1.937, -11.222], [-1.521, 0.884, -11.226], [-3.098, 1.648, -9.669], [0.035, 1.876, -9.778], [-1.495, 4.368, -9.785], [-4.601, -0.902, -7.884], [-3.065, 1.749, -7.827], [-1.533, 4.417, -7.887], [-4.615, -2.678, -7.248], [-3.065, -0.032, -7.224], [-1.521, 2.648, -7.236], [-3.07, -0.016, -5.339], [0.002, -0.009, -5.351], [-1.53, 2.654, -5.345], [0.005, 1.766, -4.714], [-1.532, 4.43, -4.714], [-3.073, 1.767, -4.719], [0.0, 1.776, -2.831], [-1.538, 4.441, -2.831], [-3.077, 1.776, -2.831], [-1.538, 0.888, -2.204], [-3.077, -1.776, -2.204], [0.0, 3.553, -2.204], [-1.538, 0.888, -0.317], [-3.077, -1.776, -0.317], [0.0, 3.553, -0.317], [-3.077, 0.0, 0.314], [0.0, 0.0, 0.314], [-1.538, 2.664, 0.314], [-3.077, 0.0, 2.206], [0.0, 0.0, 2.206], [-1.538, 2.664, 2.206], [-1.538, 0.888, 2.831], [-3.077, -1.776, 2.831], [0.0, 3.553, 2.831], [-1.533, 0.89, 4.717], [-3.066, -1.775, 4.716], [0.007, 3.549, 4.716], [0.01, 1.769, 5.347], [-1.524, 4.444, 5.346], [-3.075, 1.779, 5.346], [-4.597, -0.9, 7.235], [-3.072, 1.781, 7.232], [-1.515, 4.445, 7.231], [-1.52, 2.664, 7.842], [-3.057, -0.001, 7.851], [-4.602, 2.663, 7.906], [-1.514, 2.658, 9.696], [-3.043, 0.001, 9.719], [0.013, 0.003, 9.882], [-3.002, 1.755, 10.357], [-1.567, 4.376, 10.45], [0.025, 1.857, 10.435], [-4.34, 2.669, 12.416], [-2.216, 1.332, 12.731], [-0.1, 2.587, 12.726], [-2.241, -1.094, 12.721], [-1.546, 0.349, 14.986], [-3.887, 1.702, 14.626], [-1.502, 2.99, 14.736], [-3.799, -1.084, 15.014], [-4.97, -1.711, 17.175], [-2.688, -0.354, 17.159], [-5.008, 1.028, 16.864], [-2.701, 2.344, 16.891], [-4.262, 2.386, 19.205], [-1.949, 3.719, 19.161], [-4.258, -0.28, 19.182], [-1.951, 1.046, 19.176], [-3.533, 1.11, 21.215], [-1.249, 2.447, 21.153], [-3.478, 3.712, 21.488], [-1.218, 5.114, 21.516]]}}, {"contact_face": "(001)", "contact_strains_percent": [-0.9, -2.0], "area_angstrom2": 57.4, "formula": "C56Rh31Si64V24", "electron_barrier_eV": 1.19, "hole_barrier_eV": 1.72, "interface_energy_J_per_m2": 0.75, "rough_electron_barrier_at_the_opposite_face_eV": 0.76, "k_mesh": [6, 4, 1], "largest_force_eV_per_angstrom": 0.113, "relaxation_settled": true, "thickest_mixed_layer_angstrom": 0.3, "contact_atoms": 55, "contact_atoms_over_3.6_angstrom_from_the_semiconductors": 29, "structure_from_the_learned_potential": {"lattice_angstrom": [[0.0, 5.329, 0.0], [-10.768, -2.664, 0.0], [-3.918, -0.564, 34.787]], "species": ["V", "V", "V", "V", "V", "V", "V", "V", "Rh", "Rh", "Rh", "Rh", "Rh", "Rh", "Rh", "Rh", "Si", "Si", "Si", "Si", "Si", "Si", "Si", "C", "C", "C", "C", "C", "C", "C", "Si", "Si", "Si", "Si", "Si", "Si", "Si", "C", "C", "C", "C", "C", "C", "C", "Si", "Si", "Si", "Si", "Si", "Si", "Si", "C", "C", "C", "C", "C", "C", "C", "Si", "Si", "Si", "Si", "Si", "Si", "Si", "C", "C", "C", "C", "C", "C", "C", "Si", "Si", "Si", "Si", "Si", "Si", "Si", "C", "C", "C", "C", "C", "C", "C", "Si", "Si", "Si", "Si", "Si", "Si", "Si", "C", "C", "C", "C", "C", "C", "C", "Si", "Si", "Si", "Si", "Si", "Si", "Si", "C", "C", "C", "C", "C", "C", "C", "Si", "Si", "Si", "Si", "Si", "Si", "Si", "C", "C", "C", "C", "C", "C", "C", "Si", "Si", "Si", "Si", "Si", "Si", "Si", "Rh", "Rh", "Rh", "Rh", "Rh", "Si", "Rh", "Rh", "V", "V", "V", "V", "V", "V", "V", "V", "Rh", "Rh", "Rh", "Rh", "Rh", "Rh", "Rh", "Rh", "V", "V", "V", "V", "V", "V", "V", "V", "Rh", "Rh", "Rh", "Rh", "Rh", "Rh", "Rh", "Rh"], "cartesian_positions_angstrom": [[-6.042, 1.758, -13.349], [-6.046, -0.894, -13.226], [-8.868, 1.76, -13.15], [-3.488, 1.757, -13.214], [-8.931, -0.895, -13.122], [-3.417, 4.428, -13.19], [-0.884, 1.758, -13.077], [-0.786, 4.426, -13.078], [-7.456, 3.089, -11.42], [-4.837, 3.083, -11.371], [-4.832, 0.45, -11.34], [-7.462, 0.454, -11.359], [-10.178, 0.432, -11.133], [-2.143, 0.431, -11.126], [-2.158, 3.093, -11.125], [-10.161, -2.234, -11.133], [-6.154, 1.793, -9.826], [-3.952, -0.923, -9.731], [-8.347, -0.93, -9.766], [-8.852, 1.753, -9.752], [-3.453, 1.751, -9.724], [-0.966, 4.413, -9.678], [-0.583, 1.749, -9.679], [-6.154, 1.787, -7.913], [-4.533, -0.902, -7.902], [-7.776, -0.905, -7.923], [-9.178, 1.77, -7.87], [-3.128, 1.77, -7.851], [-0.09, 1.765, -7.84], [-1.451, 4.43, -7.838], [-6.156, -0.015, -7.352], [-3.032, 0.001, -7.222], [-9.275, 0.002, -7.236], [-7.679, 2.666, -7.233], [-4.631, 2.667, -7.224], [-10.725, 2.666, -7.2], [-1.582, 2.668, -7.194], [-9.243, 0.001, -5.347], [-6.155, -0.009, -5.414], [-7.687, 2.667, -5.348], [-3.063, -0.0, -5.338], [-4.625, 2.665, -5.343], [0.014, 0.004, -5.325], [-1.555, 2.666, -5.321], [-0.005, 1.78, -4.706], [-7.689, -0.885, -4.728], [-9.224, 1.777, -4.708], [-4.62, -0.886, -4.726], [-6.156, 1.766, -4.724], [-1.532, 4.442, -4.704], [-3.086, 1.776, -4.705], [0.0, 1.776, -2.831], [-7.692, -0.888, -2.831], [-9.23, 1.776, -2.831], [-4.615, -0.888, -2.831], [-6.153, 1.776, -2.831], [-1.538, 4.441, -2.831], [-3.077, 1.776, -2.831], [-1.538, 0.888, -2.204], [-9.23, -1.776, -2.204], [0.0, 3.553, -2.204], [-6.153, 3.553, -2.204], [-7.692, 0.888, -2.204], [-3.077, 3.553, -2.204], [-4.615, 0.888, -2.204], [-1.538, 0.888, -0.317], [-9.23, -1.776, -0.317], [0.0, 3.553, -0.317], [-6.153, 3.553, -0.317], [-7.692, 0.888, -0.317], [-3.077, 3.553, -0.317], [-4.615, 0.888, -0.317], [-9.23, 0.0, 0.314], [-6.153, 0.0, 0.314], [-7.692, 2.664, 0.314], [-3.077, 0.0, 0.314], [-4.615, 2.664, 0.314], [0.0, 0.0, 0.314], [-1.538, 2.664, 0.314], [-9.23, 0.0, 2.206], [-6.153, 0.0, 2.206], [-7.692, 2.664, 2.206], [-3.077, 0.0, 2.206], [-4.615, 2.664, 2.206], [0.0, 0.0, 2.206], [-1.538, 2.664, 2.206], [-1.538, 0.888, 2.831], [-9.23, -1.776, 2.831], [0.0, 3.553, 2.831], [-6.153, 3.553, 2.831], [-7.692, 0.888, 2.831], [-3.077, 3.553, 2.831], [-4.615, 0.888, 2.831], [-1.539, 0.888, 4.724], [-9.229, -1.774, 4.725], [-0.001, 3.554, 4.724], [-6.152, 3.552, 4.726], [-7.692, 0.891, 4.721], [-3.077, 3.552, 4.725], [-4.614, 0.887, 4.72], [-0.001, 1.778, 5.348], [-7.69, -0.882, 5.348], [-9.232, 1.776, 5.345], [-4.614, -0.886, 5.352], [-6.152, 1.773, 5.343], [-1.54, 4.442, 5.349], [-3.078, 1.774, 5.347], [-6.153, 1.771, 7.229], [-7.688, -0.88, 7.241], [-9.235, 1.78, 7.239], [-4.613, -0.884, 7.252], [-10.768, -0.884, 7.244], [-1.543, 4.444, 7.25], [-3.076, 1.771, 7.241], [-7.685, 2.667, 7.843], [-0.005, 5.334, 7.868], [-9.229, 0.004, 7.865], [-4.618, 2.659, 7.855], [-6.151, 0.005, 7.875], [-1.543, 2.665, 7.866], [-3.079, 0.002, 7.888], [-7.678, 2.669, 9.722], [-4.618, 2.651, 9.743], [-0.002, 5.34, 9.787], [-6.155, 0.014, 9.79], [-9.236, 0.01, 9.79], [-1.551, 2.66, 9.762], [-3.082, 0.005, 9.806], [-9.208, 1.804, 10.374], [-7.682, -0.91, 10.39], [-6.149, 1.809, 10.445], [-10.783, -0.872, 10.433], [-4.622, -0.935, 10.406], [-3.088, 1.804, 10.455], [-1.545, 4.411, 10.429], [-5.988, -0.228, 12.244], [-8.697, -0.287, 12.474], [-3.185, -0.183, 12.232], [-0.563, 2.494, 12.656], [-0.419, -0.17, 12.448], [-8.738, 2.449, 12.65], [-3.303, 2.466, 12.759], [-6.196, 2.42, 12.772], [-4.694, 1.057, 14.175], [-4.73, -1.334, 14.12], [-7.52, -1.394, 14.384], [-1.817, 1.126, 14.252], [-1.881, 3.985, 14.238], [-7.561, 1.13, 14.435], [-10.036, 1.208, 14.443], [-9.99, -1.47, 14.444], [-6.008, -0.144, 16.061], [-8.72, -0.142, 16.396], [-0.67, 2.534, 16.149], [-3.334, 2.532, 15.897], [-5.998, 2.523, 15.951], [-8.72, 2.526, 16.39], [-0.674, -0.133, 16.212], [-3.34, -0.137, 16.021], [-7.152, 1.208, 17.932], [-10.228, 1.192, 18.008], [-2.138, 3.852, 17.95], [-4.61, 3.843, 17.9], [-7.146, -1.484, 17.929], [-10.232, -1.457, 18.003], [-2.146, 1.218, 17.938], [-4.616, 1.216, 17.896], [-5.998, -0.14, 19.794], [-8.696, -0.141, 19.588], [-0.684, 2.526, 19.826], [-3.359, 2.527, 19.853], [-5.999, 2.528, 19.804], [-8.697, 2.535, 19.592], [-0.682, -0.126, 19.817], [-3.357, -0.132, 19.849]]}, "structure_relaxed_in_r2scan": {"lattice_angstrom": [[0.0, 5.329, 0.0], [-10.768, -2.664, 0.0], [-3.934, -0.723, 34.89]], "species": ["V", "V", "V", "V", "V", "V", "V", "V", "Rh", "Rh", "Rh", "Rh", "Rh", "Rh", "Rh", "Rh", "Si", "Si", "Si", "Si", "Si", "Si", "Si", "C", "C", "C", "C", "C", "C", "C", "Si", "Si", "Si", "Si", "Si", "Si", "Si", "C", "C", "C", "C", "C", "C", "C", "Si", "Si", "Si", "Si", "Si", "Si", "Si", "C", "C", "C", "C", "C", "C", "C", "Si", "Si", "Si", "Si", "Si", "Si", "Si", "C", "C", "C", "C", "C", "C", "C", "Si", "Si", "Si", "Si", "Si", "Si", "Si", "C", "C", "C", "C", "C", "C", "C", "Si", "Si", "Si", "Si", "Si", "Si", "Si", "C", "C", "C", "C", "C", "C", "C", "Si", "Si", "Si", "Si", "Si", "Si", "Si", "C", "C", "C", "C", "C", "C", "C", "Si", "Si", "Si", "Si", "Si", "Si", "Si", "C", "C", "C", "C", "C", "C", "C", "Si", "Si", "Si", "Si", "Si", "Si", "Si", "Rh", "Rh", "Rh", "Rh", "Rh", "Si", "Rh", "Rh", "V", "V", "V", "V", "V", "V", "V", "V", "Rh", "Rh", "Rh", "Rh", "Rh", "Rh", "Rh", "Rh", "V", "V", "V", "V", "V", "V", "V", "V", "Rh", "Rh", "Rh", "Rh", "Rh", "Rh", "Rh", "Rh"], "cartesian_positions_angstrom": [[-6.139, 1.763, -13.332], [-6.138, -0.906, -13.176], [-8.886, 1.765, -13.18], [-3.432, 1.756, -13.207], [-8.946, -0.905, -13.139], [-3.368, 4.428, -13.167], [-0.818, 1.753, -13.099], [-0.729, 4.422, -13.098], [-7.473, 3.074, -11.402], [-4.822, 3.072, -11.406], [-4.822, 0.459, -11.368], [-7.481, 0.462, -11.347], [-10.178, 0.43, -11.174], [-2.132, 0.427, -11.173], [-2.139, 3.082, -11.15], [-10.163, -2.243, -11.142], [-6.147, 1.797, -9.837], [-4.039, -0.924, -9.742], [-8.268, -0.933, -9.74], [-8.9, 1.745, -9.738], [-3.407, 1.747, -9.738], [-1.015, 4.422, -9.684], [-0.529, 1.757, -9.683], [-6.154, 1.796, -7.923], [-4.536, -0.9, -7.899], [-7.77, -0.899, -7.896], [-9.18, 1.774, -7.853], [-3.124, 1.776, -7.854], [-0.088, 1.775, -7.833], [-1.452, 4.44, -7.832], [-6.152, -0.0, -7.35], [-3.035, 0.009, -7.226], [-9.274, 0.007, -7.226], [-7.677, 2.665, -7.228], [-4.628, 2.664, -7.23], [-10.729, 2.675, -7.198], [-1.577, 2.676, -7.196], [-9.245, -0.001, -5.337], [-6.151, -0.006, -5.404], [-7.684, 2.669, -5.34], [-3.065, 0.002, -5.336], [-4.625, 2.663, -5.342], [0.019, -0.002, -5.318], [-1.556, 2.667, -5.318], [-0.006, 1.775, -4.708], [-7.687, -0.884, -4.73], [-9.219, 1.776, -4.709], [-4.619, -0.89, -4.73], [-6.156, 1.769, -4.728], [-1.535, 4.443, -4.707], [-3.086, 1.779, -4.709], [0.0, 1.776, -2.831], [-7.692, -0.888, -2.831], [-9.23, 1.776, -2.831], [-4.615, -0.888, -2.831], [-6.153, 1.776, -2.831], [-1.538, 4.441, -2.831], [-3.077, 1.776, -2.831], [-1.538, 0.888, -2.204], [-9.23, -1.776, -2.204], [0.0, 3.553, -2.204], [-6.153, 3.553, -2.204], [-7.692, 0.888, -2.204], [-3.077, 3.553, -2.204], [-4.615, 0.888, -2.204], [-1.538, 0.888, -0.317], [-9.23, -1.776, -0.317], [0.0, 3.553, -0.317], [-6.153, 3.553, -0.317], [-7.692, 0.888, -0.317], [-3.077, 3.553, -0.317], [-4.615, 0.888, -0.317], [-9.23, 0.0, 0.314], [-6.153, 0.0, 0.314], [-7.692, 2.664, 0.314], [-3.077, 0.0, 0.314], [-4.615, 2.664, 0.314], [0.0, 0.0, 0.314], [-1.538, 2.664, 0.314], [-9.23, 0.0, 2.206], [-6.153, 0.0, 2.206], [-7.692, 2.664, 2.206], [-3.077, 0.0, 2.206], [-4.615, 2.664, 2.206], [0.0, 0.0, 2.206], [-1.538, 2.664, 2.206], [-1.538, 0.888, 2.831], [-9.23, -1.776, 2.831], [0.0, 3.553, 2.831], [-6.153, 3.553, 2.831], [-7.692, 0.888, 2.831], [-3.077, 3.553, 2.831], [-4.615, 0.888, 2.831], [-1.535, 0.889, 4.716], [-9.23, -1.774, 4.719], [-0.001, 3.553, 4.72], [-6.151, 3.554, 4.719], [-7.693, 0.891, 4.713], [-3.078, 3.553, 4.721], [-4.612, 0.89, 4.712], [0.0, 1.776, 5.351], [-7.69, -0.883, 5.342], [-9.232, 1.776, 5.346], [-4.613, -0.883, 5.346], [-6.151, 1.772, 5.336], [-1.541, 4.443, 5.349], [-3.073, 1.773, 5.345], [-6.148, 1.773, 7.212], [-7.692, -0.879, 7.228], [-9.234, 1.779, 7.233], [-4.612, -0.879, 7.234], [-10.766, -0.883, 7.239], [-1.54, 4.445, 7.239], [-3.074, 1.776, 7.228], [-7.681, 2.667, 7.835], [-0.006, 5.335, 7.87], [-9.23, 0.003, 7.87], [-4.614, 2.666, 7.849], [-6.15, 0.003, 7.865], [-1.542, 2.668, 7.868], [-3.076, 0.004, 7.883], [-7.671, 2.681, 9.698], [-4.617, 2.672, 9.715], [0.002, 5.347, 9.772], [-6.15, 0.024, 9.773], [-9.236, 0.018, 9.79], [-1.553, 2.681, 9.749], [-3.082, 0.022, 9.796], [-9.2, 1.822, 10.351], [-7.668, -0.902, 10.383], [-6.141, 1.815, 10.409], [-10.796, -0.866, 10.42], [-4.62, -0.926, 10.42], [-3.096, 1.816, 10.433], [-1.549, 4.431, 10.441], [-5.991, -0.392, 12.395], [-8.702, -0.455, 12.496], [-3.22, -0.361, 12.347], [-0.567, 2.3, 12.69], [-0.507, -0.363, 12.587], [-8.774, 2.296, 12.632], [-3.328, 2.272, 12.743], [-6.198, 2.236, 12.734], [-4.701, 0.956, 14.275], [-4.747, -1.56, 14.206], [-7.462, -1.578, 14.389], [-1.879, 0.999, 14.34], [-1.985, 3.767, 14.309], [-7.521, 0.989, 14.434], [-10.069, 1.036, 14.471], [-10.012, -1.631, 14.477], [-6.04, -0.308, 16.137], [-8.737, -0.304, 16.333], [-0.677, 2.368, 16.221], [-3.362, 2.37, 16.048], [-6.038, 2.36, 16.087], [-8.733, 2.366, 16.348], [-0.672, -0.301, 16.245], [-3.36, -0.302, 16.099], [-7.233, 1.035, 18.032], [-10.159, 1.029, 18.072], [-2.143, 3.691, 18.021], [-4.648, 3.687, 17.988], [-7.225, -1.644, 18.017], [-10.165, -1.622, 18.048], [-2.155, 1.049, 17.992], [-4.652, 1.043, 17.984], [-6.022, -0.306, 19.895], [-8.721, -0.303, 19.801], [-0.69, 2.359, 19.876], [-3.374, 2.363, 19.906], [-6.025, 2.365, 19.895], [-8.728, 2.374, 19.798], [-0.688, -0.29, 19.852], [-3.369, -0.296, 19.904]]}}, {"contact_face": "(001)", "contact_strains_percent": [1.7, -6.5], "area_angstrom2": 49.2, "formula": "C48Rh27Si55V21", "electron_barrier_eV": 1.04, "hole_barrier_eV": 1.87, "interface_energy_J_per_m2": 0.72, "rough_electron_barrier_at_the_opposite_face_eV": 0.76, "k_mesh": [4, 4, 1], "largest_force_eV_per_angstrom": 0.185, "relaxation_settled": true, "thickest_mixed_layer_angstrom": 0.4, "contact_atoms": 48, "contact_atoms_over_3.6_angstrom_from_the_semiconductors": 25, "structure_from_the_learned_potential": {"lattice_angstrom": [[-6.153, 0.0, 0.0], [1.538, -7.993, 0.0], [1.652, 3.255, 34.974]], "species": ["V", "V", "V", "V", "V", "V", "V", "Rh", "Rh", "Rh", "Rh", "Rh", "Rh", "Rh", "Si", "Si", "Si", "Si", "Si", "Si", "C", "C", "C", "C", "C", "C", "Si", "Si", "Si", "Si", "Si", "Si", "C", "C", "C", "C", "C", "C", "Si", "Si", "Si", "Si", "Si", "Si", "C", "C", "C", "C", "C", "C", "Si", "Si", "Si", "Si", "Si", "Si", "C", "C", "C", "C", "C", "C", "Si", "Si", "Si", "Si", "Si", "Si", "C", "C", "C", "C", "C", "C", "Si", "Si", "Si", "Si", "Si", "Si", "C", "C", "C", "C", "C", "C", "Si", "Si", "Si", "Si", "Si", "Si", "C", "C", "C", "C", "C", "C", "Si", "Si", "Si", "Si", "Si", "Si", "C", "C", "C", "C", "C", "C", "Si", "Si", "Si", "Si", "Si", "Si", "Rh", "Rh", "Rh", "Rh", "Rh", "Rh", "Si", "V", "V", "V", "V", "V", "V", "V", "Rh", "Rh", "Rh", "Rh", "Rh", "Rh", "Rh", "V", "V", "V", "V", "V", "V", "V", "Rh", "Rh", "Rh", "Rh", "Rh", "Rh", "Rh"], "cartesian_positions_angstrom": [[-4.788, -0.982, -13.287], [-4.456, -6.176, -13.214], [-0.782, -7.632, -13.185], [-1.009, -2.058, -13.207], [-2.023, -4.974, -13.16], [0.383, -4.011, -13.15], [-3.411, -2.973, -13.156], [-0.426, -0.11, -11.563], [-2.627, -6.989, -11.581], [-0.193, -5.853, -11.332], [-2.863, -1.234, -11.264], [-5.271, -2.358, -11.078], [-3.934, -4.728, -11.07], [-1.523, -3.542, -11.059], [-4.632, -6.499, -9.759], [-4.611, -0.582, -9.761], [-1.126, -1.39, -9.754], [-1.904, -5.697, -9.784], [-3.293, -3.047, -9.67], [0.255, -4.035, -9.674], [-1.601, -6.153, -7.928], [-1.452, -0.945, -7.91], [-4.595, -0.848, -7.872], [-4.655, -6.264, -7.862], [-3.11, -3.476, -7.839], [0.046, -3.623, -7.834], [-1.499, -7.977, -7.324], [-3.136, -5.302, -7.247], [-1.515, -2.698, -7.224], [-0.026, -5.368, -7.21], [-6.131, -0.014, -7.204], [-4.63, -2.632, -7.201], [-3.096, -5.322, -5.356], [-4.624, -2.651, -5.327], [-0.012, -5.342, -5.333], [-1.533, -2.674, -5.341], [-3.057, 0.006, -5.397], [0.006, -0.004, -5.331], [-4.622, -6.22, -4.707], [-0.002, -3.557, -4.706], [-1.549, -6.221, -4.722], [-3.081, -3.549, -4.712], [-4.602, -0.878, -4.716], [-1.535, -0.889, -4.719], [-4.615, -6.217, -2.831], [0.0, -3.553, -2.831], [-1.538, -6.217, -2.831], [-3.077, -3.553, -2.831], [-4.615, -0.888, -2.831], [-1.538, -0.888, -2.831], [0.0, -7.105, -2.204], [-1.538, -4.441, -2.204], [-3.077, -7.105, -2.204], [-4.615, -4.441, -2.204], [0.0, -1.776, -2.204], [-3.077, -1.776, -2.204], [0.0, -7.105, -0.317], [-1.538, -4.441, -0.317], [-3.077, -7.105, -0.317], [-4.615, -4.441, -0.317], [0.0, -1.776, -0.317], [-3.077, -1.776, -0.317], [-3.077, -5.329, 0.314], [-4.615, -2.664, 0.314], [0.0, -5.329, 0.314], [-1.538, -2.664, 0.314], [-3.077, 0.0, 0.314], [0.0, 0.0, 0.314], [-3.077, -5.329, 2.206], [-4.615, -2.664, 2.206], [0.0, -5.329, 2.206], [-1.538, -2.664, 2.206], [-3.077, 0.0, 2.206], [0.0, 0.0, 2.206], [0.0, -7.105, 2.831], [-1.538, -4.441, 2.831], [-3.077, -7.105, 2.831], [-4.615, -4.441, 2.831], [0.0, -1.776, 2.831], [-3.077, -1.776, 2.831], [0.0, -7.102, 4.724], [-1.539, -4.438, 4.723], [-3.077, -7.106, 4.724], [-4.615, -4.441, 4.724], [0.001, -1.776, 4.718], [-3.076, -1.777, 4.724], [-4.612, -6.217, 5.349], [0.001, -3.55, 5.344], [-1.541, -6.213, 5.344], [-3.079, -3.553, 5.349], [-4.616, -0.891, 5.345], [-1.535, -0.887, 5.341], [-1.542, -6.208, 7.24], [-1.532, -0.888, 7.232], [-4.617, -0.894, 7.242], [-0.0, -3.547, 7.236], [-4.611, -6.217, 7.251], [-3.083, -3.554, 7.249], [-3.072, 0.002, 7.839], [0.0, -5.32, 7.852], [-1.541, -2.664, 7.861], [-6.152, -0.003, 7.865], [-3.078, -5.323, 7.881], [-4.621, -2.669, 7.876], [-3.065, 0.002, 9.721], [0.001, -5.311, 9.751], [-1.547, -2.665, 9.755], [-0.011, -0.007, 9.786], [-4.629, -2.674, 9.793], [-3.068, -5.329, 9.822], [-1.504, -6.233, 10.39], [-4.574, -0.882, 10.36], [-0.044, -3.56, 10.47], [-1.56, -0.908, 10.424], [-4.645, -6.219, 10.406], [-3.06, -3.522, 10.454], [-4.547, -2.614, 12.232], [-5.762, -0.152, 12.264], [0.09, -6.212, 12.485], [-3.359, -5.156, 12.315], [-0.932, -3.704, 12.745], [-2.166, -1.193, 12.708], [-2.067, -7.188, 12.685], [0.928, -4.48, 14.196], [-0.267, -1.797, 14.23], [-2.991, -3.201, 14.134], [-4.206, -0.795, 14.438], [-1.653, -5.54, 14.474], [-3.967, -6.674, 14.43], [-0.215, -7.576, 14.558], [0.352, -5.952, 16.351], [-3.404, -4.825, 16.166], [-0.981, -3.691, 15.942], [0.103, -0.316, 16.409], [-2.097, -7.134, 16.505], [-4.741, -2.614, 16.056], [-2.314, -1.483, 16.11], [-3.933, -6.356, 18.095], [-1.484, -5.147, 18.089], [0.9, -4.173, 18.113], [-4.202, -1.135, 18.029], [-0.229, -7.806, 18.024], [-2.858, -3.177, 18.08], [-0.49, -2.23, 18.051], [0.332, -6.012, 19.861], [-3.395, -4.856, 20.079], [-0.976, -3.706, 20.155], [0.118, -0.302, 19.708], [-2.085, -7.152, 19.677], [-4.716, -2.559, 20.062], [-2.292, -1.42, 19.888]]}, "structure_relaxed_in_r2scan": {"lattice_angstrom": [[-6.153, 0.0, 0.0], [1.538, -7.993, 0.0], [1.796, 3.24, 35.013]], "species": ["V", "V", "V", "V", "V", "V", "V", "Rh", "Rh", "Rh", "Rh", "Rh", "Rh", "Rh", "Si", "Si", "Si", "Si", "Si", "Si", "C", "C", "C", "C", "C", "C", "Si", "Si", "Si", "Si", "Si", "Si", "C", "C", "C", "C", "C", "C", "Si", "Si", "Si", "Si", "Si", "Si", "C", "C", "C", "C", "C", "C", "Si", "Si", "Si", "Si", "Si", "Si", "C", "C", "C", "C", "C", "C", "Si", "Si", "Si", "Si", "Si", "Si", "C", "C", "C", "C", "C", "C", "Si", "Si", "Si", "Si", "Si", "Si", "C", "C", "C", "C", "C", "C", "Si", "Si", "Si", "Si", "Si", "Si", "C", "C", "C", "C", "C", "C", "Si", "Si", "Si", "Si", "Si", "Si", "C", "C", "C", "C", "C", "C", "Si", "Si", "Si", "Si", "Si", "Si", "Rh", "Rh", "Rh", "Rh", "Rh", "Rh", "Si", "V", "V", "V", "V", "V", "V", "V", "Rh", "Rh", "Rh", "Rh", "Rh", "Rh", "Rh", "V", "V", "V", "V", "V", "V", "V", "Rh", "Rh", "Rh", "Rh", "Rh", "Rh", "Rh"], "cartesian_positions_angstrom": [[-4.751, -0.822, -13.287], [-4.452, -6.352, -13.256], [-0.767, -7.608, -13.16], [-0.996, -1.926, -13.192], [-2.082, -5.117, -13.142], [0.358, -4.039, -13.18], [-3.408, -2.936, -13.185], [-0.406, -0.1, -11.414], [-2.642, -6.993, -11.412], [-0.183, -5.833, -11.394], [-2.874, -1.257, -11.324], [-5.258, -2.384, -11.226], [-3.956, -4.704, -11.205], [-1.523, -3.549, -11.077], [-4.629, -6.404, -9.775], [-4.62, -0.69, -9.775], [-1.237, -1.379, -9.736], [-1.781, -5.703, -9.757], [-3.293, -3.122, -9.697], [0.248, -3.947, -9.692], [-1.575, -6.152, -7.908], [-1.485, -0.946, -7.889], [-4.622, -0.861, -7.88], [-4.642, -6.26, -7.872], [-3.116, -3.5, -7.846], [0.04, -3.605, -7.836], [-1.527, -7.981, -7.324], [-3.123, -5.31, -7.247], [-1.53, -2.701, -7.226], [-0.008, -5.35, -7.213], [-6.146, -0.013, -7.219], [-4.627, -2.643, -7.205], [-3.095, -5.322, -5.352], [-4.624, -2.642, -5.326], [-0.002, -5.344, -5.331], [-1.537, -2.669, -5.34], [-3.062, 0.006, -5.39], [-0.001, -0.002, -5.334], [-4.617, -6.223, -4.713], [-0.003, -3.558, -4.715], [-1.547, -6.219, -4.728], [-3.082, -3.55, -4.719], [-4.609, -0.872, -4.721], [-1.537, -0.887, -4.725], [-4.615, -6.217, -2.831], [0.0, -3.553, -2.831], [-1.538, -6.217, -2.831], [-3.077, -3.553, -2.831], [-4.615, -0.888, -2.831], [-1.538, -0.888, -2.831], [0.0, -7.105, -2.204], [-1.538, -4.441, -2.204], [-3.077, -7.105, -2.204], [-4.615, -4.441, -2.204], [0.0, -1.776, -2.204], [-3.077, -1.776, -2.204], [0.0, -7.105, -0.317], [-1.538, -4.441, -0.317], [-3.077, -7.105, -0.317], [-4.615, -4.441, -0.317], [0.0, -1.776, -0.317], [-3.077, -1.776, -0.317], [-3.077, -5.329, 0.314], [-4.615, -2.664, 0.314], [0.0, -5.329, 0.314], [-1.538, -2.664, 0.314], [-3.077, 0.0, 0.314], [0.0, 0.0, 0.314], [-3.077, -5.329, 2.206], [-4.615, -2.664, 2.206], [0.0, -5.329, 2.206], [-1.538, -2.664, 2.206], [-3.077, 0.0, 2.206], [0.0, 0.0, 2.206], [0.0, -7.105, 2.831], [-1.538, -4.441, 2.831], [-3.077, -7.105, 2.831], [-4.615, -4.441, 2.831], [0.0, -1.776, 2.831], [-3.077, -1.776, 2.831], [0.007, -7.105, 4.718], [-1.531, -4.442, 4.717], [-3.066, -7.1, 4.726], [-4.604, -4.438, 4.721], [0.011, -1.776, 4.716], [-3.068, -1.768, 4.721], [-4.608, -6.215, 5.353], [0.008, -3.551, 5.344], [-1.528, -6.211, 5.355], [-3.067, -3.548, 5.346], [-4.61, -0.885, 5.355], [-1.525, -0.885, 5.349], [-1.537, -6.209, 7.244], [-1.525, -0.886, 7.232], [-4.609, -0.887, 7.248], [0.014, -3.542, 7.231], [-4.595, -6.21, 7.253], [-3.077, -3.554, 7.239], [-3.064, 0.004, 7.862], [0.008, -5.318, 7.859], [-1.534, -2.664, 7.858], [-6.147, 0.002, 7.883], [-3.064, -5.315, 7.897], [-4.606, -2.664, 7.887], [-3.071, 0.006, 9.732], [0.011, -5.299, 9.749], [-1.533, -2.654, 9.73], [-0.004, -0.002, 9.804], [-4.615, -2.671, 9.798], [-3.06, -5.325, 9.814], [-1.495, -6.222, 10.402], [-4.572, -0.882, 10.393], [-0.031, -3.548, 10.451], [-1.564, -0.909, 10.445], [-4.634, -6.213, 10.43], [-3.032, -3.51, 10.458], [-4.44, -2.649, 12.298], [-5.618, -0.17, 12.393], [0.295, -6.18, 12.563], [-3.177, -5.206, 12.25], [-0.837, -3.73, 12.688], [-2.035, -1.247, 12.742], [-1.86, -7.19, 12.699], [1.024, -4.427, 14.257], [-0.162, -1.963, 14.238], [-2.873, -3.258, 14.174], [-4.05, -0.855, 14.432], [-1.469, -5.492, 14.513], [-3.794, -6.569, 14.436], [-0.03, -7.615, 14.564], [0.483, -5.983, 16.374], [-3.271, -4.854, 16.249], [-0.847, -3.7, 16.092], [0.261, -0.313, 16.279], [-1.944, -7.158, 16.435], [-4.584, -2.612, 16.122], [-2.16, -1.483, 16.104], [-3.815, -6.545, 18.101], [-1.374, -5.269, 18.09], [1.041, -4.161, 18.111], [-4.035, -1.059, 18.073], [-0.068, -7.859, 18.058], [-2.7, -3.118, 18.107], [-0.305, -2.11, 18.087], [0.486, -6.021, 19.864], [-3.258, -4.87, 19.988], [-0.818, -3.722, 20.052], [0.26, -0.319, 19.9], [-1.94, -7.164, 19.806], [-4.57, -2.577, 20.066], [-2.152, -1.437, 19.984]]}}, {"contact_face": "(100)", "contact_strains_percent": [-1.1, -2.0], "area_angstrom2": 57.4, "formula": "C56Rh30Si63V24", "electron_barrier_eV": 1.19, "hole_barrier_eV": 1.72, "interface_energy_J_per_m2": 1.31, "rough_electron_barrier_at_the_opposite_face_eV": 1.03, "k_mesh": [6, 4, 1], "largest_force_eV_per_angstrom": 0.129, "relaxation_settled": true, "thickest_mixed_layer_angstrom": 0.0, "contact_atoms": 54, "contact_atoms_over_3.6_angstrom_from_the_semiconductors": 31, "structure_from_the_learned_potential": {"lattice_angstrom": [[0.0, 5.329, 0.0], [-10.768, -2.664, 0.0], [3.438, 2.396, 34.603]], "species": ["Rh", "Rh", "Rh", "Rh", "Rh", "Rh", "V", "V", "V", "V", "V", "V", "Rh", "Rh", "Rh", "Rh", "Rh", "Rh", "Si", "Si", "Si", "Si", "Si", "Si", "Si", "C", "C", "C", "C", "C", "C", "C", "Si", "Si", "Si", "Si", "Si", "Si", "Si", "C", "C", "C", "C", "C", "C", "C", "Si", "Si", "Si", "Si", "Si", "Si", "Si", "C", "C", "C", "C", "C", "C", "C", "Si", "Si", "Si", "Si", "Si", "Si", "Si", "C", "C", "C", "C", "C", "C", "C", "Si", "Si", "Si", "Si", "Si", "Si", "Si", "C", "C", "C", "C", "C", "C", "C", "Si", "Si", "Si", "Si", "Si", "Si", "Si", "C", "C", "C", "C", "C", "C", "C", "Si", "Si", "Si", "Si", "Si", "Si", "Si", "C", "C", "C", "C", "C", "C", "C", "Si", "Si", "Si", "Si", "Si", "Si", "Si", "C", "C", "C", "C", "C", "C", "C", "Si", "Si", "Si", "Si", "Si", "Si", "Si", "Rh", "Rh", "Rh", "Rh", "Rh", "Rh", "V", "V", "V", "V", "V", "V", "Rh", "Rh", "Rh", "Rh", "Rh", "Rh", "V", "V", "V", "V", "V", "V", "Rh", "Rh", "Rh", "Rh", "Rh", "Rh", "V", "V", "V", "V", "V", "V"], "cartesian_positions_angstrom": [[-5.37, 0.498, -14.091], [-5.304, 3.163, -14.07], [-1.762, 3.165, -13.869], [-9.063, 0.5, -13.858], [-9.154, -2.168, -13.858], [-1.641, 0.499, -13.871], [-3.668, 1.748, -12.789], [-7.097, -0.902, -12.84], [-3.629, -0.76, -12.783], [-7.132, 1.878, -12.829], [-0.006, 1.936, -12.291], [-10.779, 1.746, -12.235], [-5.585, 0.37, -11.175], [-5.198, 3.034, -11.167], [-8.834, -2.071, -11.131], [-2.31, 3.271, -11.115], [-8.479, 0.587, -11.13], [-1.902, 0.615, -11.126], [0.025, 1.448, -9.845], [-4.071, -0.8, -9.803], [-7.249, -0.942, -9.819], [-6.721, 1.864, -9.812], [-3.522, 1.711, -9.816], [-9.61, 1.75, -9.55], [-1.155, 4.421, -9.547], [0.002, 1.754, -7.922], [-4.534, -0.88, -7.921], [-6.24, 1.784, -7.926], [-7.624, -0.894, -7.914], [-3.147, 1.77, -7.912], [-9.245, 1.782, -7.745], [-1.525, 4.448, -7.746], [-6.113, 0.013, -7.292], [-4.66, 2.676, -7.293], [-9.202, -0.024, -7.269], [-1.566, 2.64, -7.273], [-3.071, 0.015, -7.207], [-7.7, 2.68, -7.208], [-10.768, -2.655, -7.142], [-9.225, -0.017, -5.362], [-6.141, 0.007, -5.378], [-7.689, 2.671, -5.329], [-3.082, 0.006, -5.329], [-4.63, 2.671, -5.379], [-0.001, 0.007, -5.289], [-1.544, 2.648, -5.364], [-0.0, 1.781, -4.707], [-7.682, -0.884, -4.72], [-9.224, 1.77, -4.712], [-4.62, -0.887, -4.723], [-6.15, 1.778, -4.722], [-1.546, 4.434, -4.712], [-3.088, 1.78, -4.722], [0.0, 1.776, -2.831], [-7.692, -0.888, -2.831], [-9.23, 1.776, -2.831], [-4.615, -0.888, -2.831], [-6.153, 1.776, -2.831], [-1.538, 4.441, -2.831], [-3.077, 1.776, -2.831], [-1.538, 0.888, -2.204], [-9.23, -1.776, -2.204], [0.0, 3.553, -2.204], [-6.153, 3.553, -2.204], [-7.692, 0.888, -2.204], [-3.077, 3.553, -2.204], [-4.615, 0.888, -2.204], [-1.538, 0.888, -0.317], [-9.23, -1.776, -0.317], [0.0, 3.553, -0.317], [-6.153, 3.553, -0.317], [-7.692, 0.888, -0.317], [-3.077, 3.553, -0.317], [-4.615, 0.888, -0.317], [-9.23, 0.0, 0.314], [-6.153, 0.0, 0.314], [-7.692, 2.664, 0.314], [-3.077, 0.0, 0.314], [-4.615, 2.664, 0.314], [0.0, 0.0, 0.314], [-1.538, 2.664, 0.314], [-9.23, 0.0, 2.206], [-6.153, 0.0, 2.206], [-7.692, 2.664, 2.206], [-3.077, 0.0, 2.206], [-4.615, 2.664, 2.206], [0.0, 0.0, 2.206], [-1.538, 2.664, 2.206], [-1.538, 0.888, 2.831], [-9.23, -1.776, 2.831], [0.0, 3.553, 2.831], [-6.153, 3.553, 2.831], [-7.692, 0.888, 2.831], [-3.077, 3.553, 2.831], [-4.615, 0.888, 2.831], [-1.533, 0.888, 4.722], [-9.229, -1.777, 4.73], [0.002, 3.554, 4.719], [-6.159, 3.552, 4.726], [-7.691, 0.887, 4.722], [-3.081, 3.555, 4.718], [-4.614, 0.89, 4.72], [0.003, 1.784, 5.348], [-7.695, -0.884, 5.356], [-9.227, 1.771, 5.351], [-4.622, -0.886, 5.341], [-6.155, 1.772, 5.347], [-1.54, 4.437, 5.34], [-3.072, 1.778, 5.334], [-3.066, 1.778, 7.221], [-4.629, -0.884, 7.233], [-1.542, 4.434, 7.229], [-6.154, 1.773, 7.245], [-9.224, 1.77, 7.248], [-10.764, -0.875, 7.247], [-7.697, -0.878, 7.264], [-3.084, 0.002, 7.833], [-10.769, -2.658, 7.832], [-4.602, 2.662, 7.833], [-7.692, 2.675, 7.871], [-1.54, 2.66, 7.874], [-6.159, 0.001, 7.889], [-9.232, 0.002, 7.91], [-0.002, 0.003, 9.702], [-3.092, -0.011, 9.718], [-4.586, 2.645, 9.715], [-7.694, 2.678, 9.766], [-1.544, 2.642, 9.801], [-6.175, -0.008, 9.834], [-9.231, -0.008, 9.851], [-1.535, 4.47, 10.322], [-9.244, 1.821, 10.384], [-6.144, 1.819, 10.354], [-4.592, -0.93, 10.374], [-3.097, 1.73, 10.46], [-0.014, 1.718, 10.489], [-7.698, -0.92, 10.571], [-1.629, 2.843, 12.186], [-9.387, 0.17, 12.238], [-5.616, 0.23, 12.209], [-5.547, 2.915, 12.38], [-1.701, 0.208, 12.44], [-9.393, 2.867, 12.516], [-3.664, 1.55, 13.344], [-3.608, 4.257, 13.382], [-7.401, -1.123, 13.507], [-7.414, 1.597, 13.616], [-0.256, 1.567, 13.993], [-0.248, 4.212, 13.962], [-5.328, 0.227, 14.943], [-2.212, 2.888, 15.036], [-9.095, 0.221, 15.017], [-5.258, 2.894, 15.065], [-2.242, 0.23, 15.149], [-9.111, 2.891, 15.17], [-7.208, 1.566, 16.176], [-0.146, 4.216, 16.527], [-3.836, 4.226, 16.686], [-7.207, -1.113, 16.168], [-0.143, 1.565, 16.538], [-3.841, 1.555, 16.686], [-5.766, 0.224, 17.84], [-8.859, 0.226, 17.788], [-1.962, 2.89, 17.836], [-5.752, 2.891, 17.878], [-8.889, 2.892, 17.851], [-1.945, 0.226, 17.877], [-7.349, 1.587, 19.36], [-0.01, 4.205, 19.089], [-3.856, 4.237, 19.226], [-7.35, -1.132, 19.368], [-0.007, 1.577, 19.092], [-3.852, 1.546, 19.222]]}, "structure_relaxed_in_r2scan": {"lattice_angstrom": [[0.0, 5.329, 0.0], [-10.768, -2.664, 0.0], [3.425, 2.328, 34.577]], "species": ["Rh", "Rh", "Rh", "Rh", "Rh", "Rh", "V", "V", "V", "V", "V", "V", "Rh", "Rh", "Rh", "Rh", "Rh", "Rh", "Si", "Si", "Si", "Si", "Si", "Si", "Si", "C", "C", "C", "C", "C", "C", "C", "Si", "Si", "Si", "Si", "Si", "Si", "Si", "C", "C", "C", "C", "C", "C", "C", "Si", "Si", "Si", "Si", "Si", "Si", "Si", "C", "C", "C", "C", "C", "C", "C", "Si", "Si", "Si", "Si", "Si", "Si", "Si", "C", "C", "C", "C", "C", "C", "C", "Si", "Si", "Si", "Si", "Si", "Si", "Si", "C", "C", "C", "C", "C", "C", "C", "Si", "Si", "Si", "Si", "Si", "Si", "Si", "C", "C", "C", "C", "C", "C", "C", "Si", "Si", "Si", "Si", "Si", "Si", "Si", "C", "C", "C", "C", "C", "C", "C", "Si", "Si", "Si", "Si", "Si", "Si", "Si", "C", "C", "C", "C", "C", "C", "C", "Si", "Si", "Si", "Si", "Si", "Si", "Si", "Rh", "Rh", "Rh", "Rh", "Rh", "Rh", "V", "V", "V", "V", "V", "V", "Rh", "Rh", "Rh", "Rh", "Rh", "Rh", "V", "V", "V", "V", "V", "V", "Rh", "Rh", "Rh", "Rh", "Rh", "Rh", "V", "V", "V", "V", "V", "V"], "cartesian_positions_angstrom": [[-5.369, 0.545, -14.112], [-5.35, 3.208, -14.086], [-1.689, 3.202, -13.831], [-9.14, 0.536, -13.859], [-9.185, -2.133, -13.871], [-1.636, 0.534, -13.877], [-3.711, 1.861, -12.796], [-7.101, -0.798, -12.883], [-3.623, -0.755, -12.804], [-7.182, 1.87, -12.874], [0.022, 1.939, -12.249], [-10.766, 1.769, -12.114], [-5.397, 0.532, -11.204], [-5.526, 3.202, -11.212], [-8.688, -2.104, -11.16], [-2.359, 3.307, -11.105], [-8.503, 0.567, -11.136], [-1.916, 0.648, -11.187], [0.076, 1.417, -9.854], [-4.156, -0.878, -9.8], [-7.251, -0.883, -9.8], [-6.679, 1.793, -9.773], [-3.516, 1.703, -9.835], [-9.57, 1.818, -9.568], [-1.206, 4.511, -9.577], [0.015, 1.756, -7.933], [-4.545, -0.887, -7.909], [-6.235, 1.783, -7.899], [-7.618, -0.889, -7.903], [-3.151, 1.767, -7.924], [-9.253, 1.787, -7.75], [-1.516, 4.459, -7.76], [-6.114, 0.013, -7.266], [-4.652, 2.673, -7.277], [-9.204, -0.014, -7.272], [-1.557, 2.648, -7.297], [-3.074, 0.013, -7.219], [-7.701, 2.681, -7.208], [-10.768, -2.652, -7.146], [-9.223, -0.016, -5.359], [-6.14, 0.005, -5.36], [-7.693, 2.672, -5.328], [-3.077, 0.006, -5.334], [-4.63, 2.67, -5.365], [0.001, 0.011, -5.29], [-1.544, 2.649, -5.372], [-0.001, 1.784, -4.71], [-7.684, -0.885, -4.719], [-9.226, 1.771, -4.714], [-4.616, -0.886, -4.722], [-6.152, 1.779, -4.721], [-1.543, 4.435, -4.718], [-3.084, 1.78, -4.725], [0.0, 1.776, -2.831], [-7.692, -0.888, -2.831], [-9.23, 1.776, -2.831], [-4.615, -0.888, -2.831], [-6.153, 1.776, -2.831], [-1.538, 4.441, -2.831], [-3.077, 1.776, -2.831], [-1.538, 0.888, -2.204], [-9.23, -1.776, -2.204], [0.0, 3.553, -2.204], [-6.153, 3.553, -2.204], [-7.692, 0.888, -2.204], [-3.077, 3.553, -2.204], [-4.615, 0.888, -2.204], [-1.538, 0.888, -0.317], [-9.23, -1.776, -0.317], [0.0, 3.553, -0.317], [-6.153, 3.553, -0.317], [-7.692, 0.888, -0.317], [-3.077, 3.553, -0.317], [-4.615, 0.888, -0.317], [-9.23, 0.0, 0.314], [-6.153, 0.0, 0.314], [-7.692, 2.664, 0.314], [-3.077, 0.0, 0.314], [-4.615, 2.664, 0.314], [0.0, 0.0, 0.314], [-1.538, 2.664, 0.314], [-9.23, 0.0, 2.206], [-6.153, 0.0, 2.206], [-7.692, 2.664, 2.206], [-3.077, 0.0, 2.206], [-4.615, 2.664, 2.206], [0.0, 0.0, 2.206], [-1.538, 2.664, 2.206], [-1.538, 0.888, 2.831], [-9.23, -1.776, 2.831], [0.0, 3.553, 2.831], [-6.153, 3.553, 2.831], [-7.692, 0.888, 2.831], [-3.077, 3.553, 2.831], [-4.615, 0.888, 2.831], [-1.533, 0.891, 4.719], [-9.231, -1.772, 4.727], [-0.001, 3.554, 4.712], [-6.161, 3.556, 4.72], [-7.692, 0.89, 4.716], [-3.082, 3.556, 4.713], [-4.614, 0.892, 4.716], [0.001, 1.787, 5.355], [-7.696, -0.879, 5.359], [-9.231, 1.774, 5.347], [-4.624, -0.884, 5.343], [-6.153, 1.776, 5.347], [-1.54, 4.438, 5.341], [-3.07, 1.782, 5.341], [-3.067, 1.783, 7.224], [-4.626, -0.881, 7.227], [-1.543, 4.43, 7.222], [-6.144, 1.766, 7.232], [-9.23, 1.771, 7.229], [-10.764, -0.872, 7.254], [-7.696, -0.88, 7.26], [-3.08, 0.003, 7.835], [-10.771, -2.661, 7.835], [-4.605, 2.666, 7.846], [-7.688, 2.662, 7.854], [-1.54, 2.664, 7.895], [-6.158, 0.0, 7.9], [-9.227, 0.008, 7.919], [0.001, -0.018, 9.69], [-3.09, -0.021, 9.7], [-4.588, 2.642, 9.726], [-7.69, 2.651, 9.712], [-1.531, 2.643, 9.831], [-6.176, -0.018, 9.835], [-9.217, -0.018, 9.858], [-1.534, 4.489, 10.356], [-9.232, 1.826, 10.388], [-6.158, 1.814, 10.369], [-4.586, -0.927, 10.377], [-3.107, 1.711, 10.444], [0.004, 1.7, 10.471], [-7.688, -0.975, 10.563], [-1.801, 2.806, 12.206], [-9.473, 0.199, 12.309], [-5.476, 0.19, 12.277], [-5.688, 2.861, 12.43], [-1.765, 0.161, 12.485], [-9.388, 2.883, 12.502], [-3.727, 1.526, 13.439], [-3.642, 4.183, 13.45], [-7.453, -1.064, 13.44], [-7.481, 1.562, 13.54], [-0.29, 1.55, 13.963], [-0.237, 4.226, 13.947], [-5.389, 0.197, 15.009], [-2.18, 2.867, 15.057], [-9.117, 0.204, 15.058], [-5.267, 2.867, 15.136], [-2.268, 0.206, 15.183], [-9.141, 2.879, 15.181], [-7.227, 1.55, 16.176], [-0.181, 4.196, 16.552], [-3.824, 4.196, 16.714], [-7.233, -1.156, 16.158], [-0.19, 1.531, 16.541], [-3.82, 1.527, 16.715], [-5.786, 0.192, 17.83], [-8.888, 0.192, 17.778], [-1.974, 2.865, 17.846], [-5.783, 2.861, 17.883], [-8.901, 2.859, 17.847], [-1.947, 0.199, 17.895], [-7.377, 1.532, 19.322], [-0.004, 4.186, 19.107], [-3.894, 4.202, 19.23], [-7.381, -1.143, 19.336], [-0.003, 1.542, 19.093], [-3.892, 1.528, 19.235]]}}], "notes_on_the_results": {"notes": ["the search could add or remove atoms at the chemical potentials given, as if from a reservoir, and the interface energy includes what that gained; had the two crystals been their only source, with pure elements left over, the same cells would give 1.67 J/m², or less if those elements reacted in turn"]}, "run_times": ["structure search with the learned potential PET-MAD, 8 runs (78 to 175 atoms): 370 to 1,111 s each on 16 vCPUs (AMD EPYC, Intel Xeon).", "r²SCAN relaxation in our DFT code, 4 runs (78 to 175 atoms): 276 to 662 s each on 16 vCPUs (Intel Xeon).", "r²SCAN single point in our DFT code (78 atoms): 407 s on 16 vCPUs (Intel Xeon).", "r²SCAN single point in our DFT code, 3 runs (151 to 175 atoms): 136 to 271 s each on 16 vCPUs (Intel Xeon)."]}